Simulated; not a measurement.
{"formula": "Pb3VCl8", "space_group": "C222", "property": "effective masses", "method": {"name": "r²SCAN+U+rVV10 without spin–orbit coupling or phonons, as the bare bands' conductivity masses, averaged over each edge's carriers at 300 K", "program": "The DFT code and BoltzTraP2 26.3.1"}, "notes": ["A carrier's mass is the harmonic mean over directions.", "The distance to the next band is the least at one k-point, among the states within 0.1 eV of the edge.", "A density-of-states mass is that of one band with both spins which would hold as many carriers.", "Spin–orbit coupling on its heavy atoms can change the masses markedly.", "The moments are held in their order, which a real crystal may have lost at 300 K. Another order, even of nearly the same energy, can halve or double a heavy mass.", "These masses can depend strongly on the U, and with the same U two codes differed by a quarter in one of our tests. Real carriers in such a crystal may hop as small polarons, which are left out.", "Coordinates of k are in the reciprocal axes of the conventional cell.", "The remaining notes are on the crystal's structure and ground state.", "In our tests on five chlorides and bromides, the gap in r²SCAN with a U was up to 1.5 eV too narrow.", "With spin–orbit coupling a gap in r²SCAN+U+rVV10 is usually too narrow, so it needn't be nearer the real one than the gap without.", "r²SCAN+U+rVV10 can choose the wrong magnetic order, or give one to a crystal that really has none."], "caution": "Some of these results are doubtful; see the notes after them.", "structure": {"cell": {"a": 7.975, "b": 11.629, "c": 8.115}, "sites": [["Pb", "2a", 0, 0, 0], ["Pb", "4k", 0.25, 0.25, 0.7426], ["V", "2d", 0, 0, 0.5], ["Cl", "4g", 0, 0.2488, 0], ["Cl", "4h", 0, 0.2155, 0.5], ["Cl", "8l", 0.2261, 0.0017, 0.719]], "relaxed_in": "r²SCAN+U+rVV10 (U = 1 eV on V)", "starting_structure": "a calculated one from the Alexandria database"}, "values": {"electron_mass_mₑ": 0.48, "electron_masses_by_direction_mₑ": {"along c": 0.3, "along a": 0.38, "along b": 3.1}, "electron_density_of_states_mass_mₑ": 0.52, "effective_density_of_conduction_states_at_300_K_per_cm3": 9.4e+18, "conduction_bottom_at": "zone-boundary point k = (0, 1, 0)", "distance_to_the_next_conduction_band_of_its_spin_eV": 0.2, "distance_to_the_conduction_bottom_of_the_other_spin_eV": 0.02, "hole_mass_mₑ": 3.3, "hole_masses_by_direction_mₑ": {"along c": 2.4, "along a": 2.6, "along b": 12}, "hole_density_of_states_mass_mₑ": 2.6, "effective_density_of_valence_states_at_300_K_per_cm3": 1.1e+20, "valence_top_at": "near k = (0, 0.52, 0)", "distance_to_the_next_valence_band_of_its_spin_eV": 0.03, "distance_to_the_valence_top_of_the_other_spin_eV": 1.23}, "ground_state": {"method": "r²SCAN+U+rVV10", "program": "dft", "energy_above_hull_meV_per_atom": 102, "magnetic_order": "ferromagnetic", "kind_of_order_is_decided_in_this_method": false}, "notes_on_the_results": {"notes": ["The remaining notes are on the crystal's structure and ground state.", "The magnetic order is undecided, since the lowest states are too close to rank with confidence. The spins lie 7.1 Å or more apart and hardly couple, so they would be paramagnetic at all but the lowest temperatures.", "The gap depends on the order: in r²SCAN+U+rVV10 and on the same k-points, another state, with opposed spins and no net moment, has a gap that is 0.09 eV wider."], "on_the_method": {"known_error": "We have no test on magnets or on bands as narrow as its holes', whose masses depend strongly on the functional and the U, and whose real carriers often hop as small polarons."}}, "run_times": {"this_property": ["r²SCAN+U+rVV10 single point with band energies, 7 runs (12 atoms, 128 k-points, spin-polarised): from 13 s (bands at 32 k-points) to 2.0 min (bands at 320 k-points) on 16 vCPUs, summing to 7.2 min.", "BoltzTraP2, band interpolation and Boltzmann transport (12 atoms, 9 bands, 617 irreducible k-points): 13 s on 4 vCPUs (Intel Xeon).", "Together these used 1.9 vCPU-hours."]}}